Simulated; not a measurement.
{"material": "monolayer GeS on CoSi₂(111)", "family": "contacts to monolayer semiconductors", "design": {"channel": "GeS", "contact": "CoSi2", "face": null}, "system": "monolayer GeS on CoSi₂(111)", "channel": "GeS", "contact": "CoSi₂", "contact_structure": "fluorite", "contact_face": "(111)", "method": "One unstrained sheet on a slab of the contact, relaxed in r²SCAN+rVV10 by our DFT code, with 0.1 eV of Gaussian smearing, from a structure that the learned potential PET-MAD had chosen and relaxed. The free sheet's HSE06 band edges, with spin–orbit shifts from r²SCAN in VASP, are placed by the electrostatic potential at the sheet's innermost atoms. The values are the cells' weighted mean.", "check_against_measurements": {"summary": "Against published spectra of 18 monolayers on clean conductors (such as those of Bruix et al.), hole barriers were 0.20 eV off (root mean square, and 0.64 at worst), and the change from one channel to another 0.13 eV off, while three monolayer transistors' electron barriers (Xing et al. and Liu et al.) were 0.16 to 0.63 eV under the calculated ones. The change from one contact to another is much less sure: in those spectra it was 0.23 eV off, no better than predicting no change (0.20), and in devices, mostly of thicker flakes that were calculated as one sheet, it was 0.34 eV off against 0.42, a gain that rests on one laboratory's series, with only 5 of 14 large calculated changes measured at half their size or more. One more measured contact gave no result, as its relaxation didn't settle. A later comparison, with one spectrum each of MoSSe, WSSe, PtTe₂, phosphorene, arsenene and PbI₂ (such as that of Sakano et al.), was worse: their hole barriers were 0.38 eV off (0.73 for phosphorene), and a change of channel 0.41 eV, against 0.73 for predicting none. Beyond those, only the dichalcogenides of Mo and W, PtSe₂, InSe and GaSe were compared. The other properties, the metallic compounds and most of the other contacts weren't.", "properties": {"electron barrier": {"bar": "missed, with an error of 0.23 eV in a change of contact in spectra, against 0.20 for predicting no change, though it met the bar in devices and, over all the spectra, for a change of channel", "least_change_taken_as_resolved": "0.45 eV"}, "hole barrier": {"bar": "missed, with an error of 0.23 eV in a change of contact in spectra, against 0.20 for predicting no change, though it met the bar in devices and, over all the spectra, for a change of channel", "least_change_taken_as_resolved": "0.45 eV"}}, "failed": {"a barrier's change between two contacts, against spectra": "an error in a change of 0.23 eV, against a bar of 0.40 and 0.20 for predicting no change, though it beat that against devices"}}, "limits": "This is an ideal, clean and static contact to an undoped sheet, unlike a metal that is evaporated straight onto one. The free sheet's edges are moved rigidly, which leaves out the contact's screening of the gap and the mixing of their states. Barriers read from transistors can be far lower. Only pure Fe, Co and Ni have spin, and no charge density wave is looked for, though a contact's free top layer can relax into one. The sheet can shift one thin slab's work function by up to about 0.3 eV.", "caution": "Some of these results are doubtful; see the notes after them.", "definitions": "The electron barrier is the sheet's conduction edge less the Fermi level, and the hole barrier the Fermi level less its valence edge. The spacing is between the two facing planes of atoms. The work of separation parts the two without letting either relax.", "free_sheet": {"structure": "puckered", "lattice_A": [3.532, 4.607], "ionisation_energy_eV": 5.555, "electron_affinity_eV": 3.155}, "values": {"electron_barrier_eV": 1.061, "hole_barrier_eV": 1.338, "work_function_of_slab_underside_eV": 5.259, "vacuum_level_change_on_adding_sheet_eV": -0.86, "rigid_work_of_separation_J_per_m2": 1.237, "spacing_between_outer_planes_A": 2.227}, "cells": [{"contact_thickness": "9 planes", "contact_strains": [0.0328, -0.0061], "area_A2": 162.73, "weight": 0.5, "values": {"electron_barrier_eV": 1.021, "hole_barrier_eV": 1.378, "work_function_of_slab_underside_eV": 5.281, "vacuum_level_change_on_adding_sheet_eV": -0.925, "rigid_work_of_separation_J_per_m2": 1.371, "spacing_between_outer_planes_A": 2.225}, "largest_force_eV_per_A": 0.034, "structure_from_learned_potential": {"cell_A": [[3.532, 9.213, 0.0], [-14.13, 9.213, 0.0], [0.0, 0.0, 26.698]], "symbols": ["Ge", "Ge", "S", "S", "Ge", "Ge", "S", "S", "Ge", "Ge", "S", "S", "Ge", "Ge", "S", "S", "Ge", "Ge", "S", "S", "Ge", "Ge", "S", "S", "Ge", "Ge", "S", "S", "Ge", "Ge", "S", "S", "Ge", "Ge", "S", "S", "Ge", "Ge", "S", "S", "Si", "Si", "Si", "Si", "Si", "Si", "Si", "Si", "Si", "Si", "Si", "Si", "Si", "Co", "Co", "Co", "Co", "Co", "Co", "Co", "Co", "Co", "Co", "Co", "Co", "Co", "Si", "Si", "Si", "Si", "Si", "Si", "Si", "Si", "Si", "Si", "Si", "Si", "Si", "Si", "Si", "Si", "Si", "Si", "Si", "Si", "Si", "Si", "Si", "Si", "Si", "Si", "Co", "Co", "Co", "Co", "Co", "Co", "Co", "Co", "Co", "Co", "Co", "Co", "Co", "Si", "Si", "Si", "Si", "Si", "Si", "Si", "Si", "Si", "Si", "Si", "Si", "Si", "Si", "Si", "Si", "Si", "Si", "Si", "Si", "Si", "Si", "Si", "Si", "Si", "Si", "Co", "Co", "Co", "Co", "Co", "Co", "Co", "Co", "Co", "Co", "Co", "Co", "Co", "Si", "Si", "Si", "Si", "Si", "Si", "Si", "Si", "Si", "Si", "Si", "Si", "Si"], "positions_A": [[-14.633, 18.363, 16.786], [-12.798, 20.004, 19.698], [-14.62, 18.481, 19.265], [-12.732, 20.448, 17.344], [-14.492, 21.704, 16.178], [-13.072, 24.845, 18.825], [-14.631, 23.3, 18.054], [-12.975, 26.055, 16.674], [-11.118, 13.445, 16.398], [-9.223, 15.613, 19.294], [-11.13, 14.259, 18.717], [-9.225, 16.442, 17.087], [-10.964, 18.07, 16.839], [-9.304, 20.351, 19.553], [-10.931, 18.55, 19.278], [-9.222, 20.871, 17.134], [-11.147, 22.006, 16.678], [-9.393, 24.966, 19.156], [-11.17, 23.424, 18.611], [-9.313, 25.82, 16.926], [-7.461, 13.194, 16.348], [-5.754, 15.72, 19.465], [-7.446, 14.158, 18.64], [-5.669, 16.616, 17.261], [-7.46, 18.063, 16.856], [-5.839, 20.66, 19.469], [-7.48, 18.916, 19.284], [-5.872, 21.149, 17.018], [-4.096, 9.471, 16.691], [-2.125, 11.081, 19.481], [-4.054, 9.678, 19.131], [-2.109, 11.282, 17.101], [-3.846, 13.324, 16.147], [-2.131, 15.678, 18.906], [-3.918, 14.3, 19.07], [-2.405, 17.017, 16.701], [-4.226, 18.55, 16.895], [-2.186, 20.671, 19.409], [-4.023, 19.093, 19.251], [-2.178, 20.973, 17.016], [-10.355, 8.527, 14.286], [-11.707, 11.929, 14.207], [-5.243, 4.323, 14.305], [-6.48, 7.76, 14.337], [-7.894, 11.238, 14.256], [-9.238, 14.935, 14.38], [-0.014, -0.001, 14.288], [-1.271, 3.584, 14.322], [-2.686, 7.071, 14.305], [-4.088, 10.56, 14.29], [-5.398, 14.204, 14.364], [1.049, 6.408, 14.364], [-0.267, 9.861, 14.329], [-6.184, 9.925, 13.645], [-7.543, 13.477, 14.02], [-0.968, 5.699, 13.642], [-2.354, 9.234, 13.632], [-3.742, 12.706, 13.734], [-8.595, 7.096, 13.686], [-9.972, 10.657, 13.614], [-11.328, 14.14, 14.114], [1.448, 8.504, 13.631], [-3.426, 2.863, 13.924], [-4.776, 6.376, 13.641], [-8.898, 16.991, 13.646], [0.36, 2.123, 13.625], [-8.265, 9.205, 12.939], [-9.595, 12.816, 12.997], [-3.074, 4.953, 12.976], [-4.446, 8.517, 12.963], [-5.828, 12.098, 12.981], [-7.156, 15.587, 12.993], [-12.067, 9.897, 12.93], [0.758, 4.291, 12.989], [-0.642, 7.834, 12.957], [-1.976, 11.393, 12.984], [-6.907, 5.676, 12.949], [-10.991, 16.264, 13.017], [-1.757, 1.462, 12.997], [-8.876, 17.009, 11.403], [0.362, 2.126, 11.403], [-3.714, 12.757, 11.403], [-8.605, 7.087, 11.403], [-9.963, 10.631, 11.403], [-11.322, 14.174, 11.403], [1.449, 8.505, 11.403], [-3.442, 2.835, 11.403], [-4.801, 6.378, 11.403], [-6.159, 9.922, 11.403], [-7.518, 13.466, 11.403], [-0.996, 5.67, 11.403], [-2.355, 9.213, 11.403], [-8.242, 9.213, 10.682], [-9.601, 12.757, 10.682], [-3.08, 4.961, 10.682], [-4.438, 8.505, 10.682], [-5.797, 12.048, 10.682], [-7.156, 15.592, 10.682], [-12.047, 9.922, 10.682], [0.725, 4.252, 10.682], [-0.634, 7.796, 10.682], [-1.993, 11.34, 10.682], [-6.884, 5.67, 10.682], [-10.96, 16.301, 10.682], [-1.721, 1.417, 10.682], [-10.326, 8.505, 9.9], [-11.684, 12.048, 9.9], [-5.163, 4.252, 9.9], [-6.522, 7.796, 9.9], [-7.88, 11.34, 9.9], [-9.239, 14.883, 9.9], [0.0, 0.0, 9.9], [-1.359, 3.544, 9.9], [-2.717, 7.087, 9.9], [-4.076, 10.631, 9.9], [-5.435, 14.174, 9.9], [1.087, 6.378, 9.9], [-0.272, 9.922, 9.9], [-10.96, 16.301, 8.36], [-1.721, 1.417, 8.36], [-5.797, 12.048, 8.36], [-7.156, 15.592, 8.36], [-12.047, 9.922, 8.36], [0.725, 4.252, 8.36], [-0.634, 7.796, 8.36], [-1.993, 11.34, 8.36], [-6.884, 5.67, 8.36], [-8.242, 9.213, 8.36], [-9.601, 12.757, 8.36], [-3.08, 4.961, 8.36], [-4.438, 8.505, 8.36], [-10.326, 8.505, 7.607], [-11.684, 12.048, 7.607], [-5.163, 4.252, 7.607], [-6.522, 7.796, 7.607], [-7.88, 11.34, 7.607], [-9.239, 14.883, 7.607], [0.0, 0.0, 7.607], [-1.359, 3.544, 7.607], [-2.717, 7.087, 7.607], [-4.076, 10.631, 7.607], [-5.435, 14.174, 7.607], [1.087, 6.378, 7.607], [-0.272, 9.922, 7.607], [-8.876, 17.009, 7.0], [0.362, 2.126, 7.0], [-3.714, 12.757, 7.0], [-8.605, 7.087, 7.0], [-9.963, 10.631, 7.0], [-11.322, 14.174, 7.0], [1.449, 8.505, 7.0], [-3.442, 2.835, 7.0], [-4.801, 6.378, 7.0], [-6.159, 9.922, 7.0], [-7.518, 13.466, 7.0], [-0.996, 5.67, 7.0], [-2.355, 9.213, 7.0]]}, "structure_after_dft": {"cell_A": [[3.532, 9.213, 0.0], [-14.13, 9.213, 0.0], [0.0, 0.0, 26.698]], "symbols": ["Ge", "Ge", "S", "S", "Ge", "Ge", "S", "S", "Ge", "Ge", "S", "S", "Ge", "Ge", "S", "S", "Ge", "Ge", "S", "S", "Ge", "Ge", "S", "S", "Ge", "Ge", "S", "S", "Ge", "Ge", "S", "S", "Ge", "Ge", "S", "S", "Ge", "Ge", "S", "S", "Si", "Si", "Si", "Si", "Si", "Si", "Si", "Si", "Si", "Si", "Si", "Si", "Si", "Co", "Co", "Co", "Co", "Co", "Co", "Co", "Co", "Co", "Co", "Co", "Co", "Co", "Si", "Si", "Si", "Si", "Si", "Si", "Si", "Si", "Si", "Si", "Si", "Si", "Si", "Si", "Si", "Si", "Si", "Si", "Si", "Si", "Si", "Si", "Si", "Si", "Si", "Si", "Co", "Co", "Co", "Co", "Co", "Co", "Co", "Co", "Co", "Co", "Co", "Co", "Co", "Si", "Si", "Si", "Si", "Si", "Si", "Si", "Si", "Si", "Si", "Si", "Si", "Si", "Si", "Si", "Si", "Si", "Si", "Si", "Si", "Si", "Si", "Si", "Si", "Si", "Si", "Co", "Co", "Co", "Co", "Co", "Co", "Co", "Co", "Co", "Co", "Co", "Co", "Co", "Si", "Si", "Si", "Si", "Si", "Si", "Si", "Si", "Si", "Si", "Si", "Si", "Si"], "positions_A": [[-14.827, 18.417, 16.655], [-12.858, 19.884, 19.6], [-14.708, 18.394, 19.162], [-12.766, 20.369, 17.253], [-14.512, 21.745, 16.158], [-13.095, 24.847, 18.709], [-14.706, 23.298, 18.082], [-13.109, 26.077, 16.51], [-11.14, 13.38, 16.359], [-9.309, 15.587, 19.163], [-11.204, 14.152, 18.632], [-9.302, 16.349, 16.91], [-11.029, 18.02, 16.721], [-9.424, 20.247, 19.513], [-11.003, 18.402, 19.22], [-9.285, 20.8, 17.083], [-11.194, 21.942, 16.614], [-9.457, 24.912, 18.927], [-11.242, 23.346, 18.504], [-9.417, 25.76, 16.643], [-7.516, 13.108, 16.365], [-5.882, 15.737, 19.376], [-7.517, 14.088, 18.595], [-5.79, 16.565, 17.138], [-7.572, 18.066, 16.735], [-5.911, 20.56, 19.488], [-7.556, 18.865, 19.338], [-5.936, 21.064, 17.011], [-4.355, 9.544, 16.61], [-2.195, 11.011, 19.389], [-4.119, 9.612, 19.089], [-2.146, 11.261, 16.999], [-3.732, 13.413, 16.084], [-2.227, 15.704, 18.913], [-3.982, 14.341, 19.184], [-2.512, 16.995, 16.579], [-4.378, 18.515, 16.816], [-2.279, 20.564, 19.42], [-4.11, 18.969, 19.196], [-2.196, 20.952, 17.052], [-10.334, 8.498, 14.25], [-11.673, 11.939, 14.18], [-5.247, 4.338, 14.295], [-6.48, 7.764, 14.287], [-7.883, 11.248, 14.263], [-9.236, 14.893, 14.38], [0.017, 0.002, 14.224], [-1.273, 3.6, 14.276], [-2.674, 7.085, 14.277], [-4.092, 10.595, 14.241], [-5.399, 14.174, 14.353], [1.066, 6.402, 14.431], [-0.264, 9.908, 14.264], [-6.185, 9.932, 13.647], [-7.54, 13.476, 14.093], [-0.946, 5.708, 13.634], [-2.346, 9.258, 13.628], [-3.736, 12.724, 13.717], [-8.593, 7.06, 13.673], [-9.962, 10.629, 13.654], [-11.318, 14.143, 14.156], [1.46, 8.511, 13.63], [-3.408, 2.881, 13.913], [-4.768, 6.377, 13.622], [-8.889, 16.95, 13.658], [0.386, 2.132, 13.641], [-8.256, 9.194, 12.986], [-9.582, 12.792, 13.004], [-3.056, 4.967, 12.997], [-4.44, 8.531, 13.004], [-5.836, 12.102, 12.992], [-7.156, 15.547, 13.016], [-12.045, 9.88, 12.96], [0.78, 4.296, 13.011], [-0.634, 7.845, 13.01], [-1.968, 11.42, 12.992], [-6.9, 5.681, 12.954], [-10.991, 16.233, 13.063], [-1.734, 1.475, 13.024], [-8.876, 17.009, 11.395], [0.362, 2.126, 11.395], [-3.714, 12.757, 11.395], [-8.605, 7.087, 11.395], [-9.963, 10.631, 11.395], [-11.322, 14.174, 11.395], [1.449, 8.505, 11.395], [-3.442, 2.835, 11.395], [-4.801, 6.378, 11.395], [-6.159, 9.922, 11.395], [-7.518, 13.466, 11.395], [-0.996, 5.67, 11.395], [-2.355, 9.213, 11.395], [-8.242, 9.213, 10.717], [-9.601, 12.757, 10.717], [-3.08, 4.961, 10.717], [-4.438, 8.505, 10.717], [-5.797, 12.048, 10.717], [-7.156, 15.592, 10.717], [-12.047, 9.922, 10.717], [0.725, 4.252, 10.717], [-0.634, 7.796, 10.717], [-1.993, 11.34, 10.717], [-6.884, 5.67, 10.717], [-10.96, 16.301, 10.717], [-1.721, 1.417, 10.717], [-10.326, 8.505, 9.942], [-11.684, 12.048, 9.942], [-5.163, 4.252, 9.942], [-6.522, 7.796, 9.942], [-7.88, 11.34, 9.942], [-9.239, 14.883, 9.942], [0.0, 0.0, 9.942], [-1.359, 3.544, 9.942], [-2.717, 7.087, 9.942], [-4.076, 10.631, 9.942], [-5.435, 14.174, 9.942], [1.087, 6.378, 9.942], [-0.272, 9.922, 9.942], [-10.96, 16.301, 8.404], [-1.721, 1.417, 8.404], [-5.797, 12.048, 8.404], [-7.156, 15.592, 8.404], [-12.047, 9.922, 8.404], [0.725, 4.252, 8.404], [-0.634, 7.796, 8.404], [-1.993, 11.34, 8.404], [-6.884, 5.67, 8.404], [-8.242, 9.213, 8.404], [-9.601, 12.757, 8.404], [-3.08, 4.961, 8.404], [-4.438, 8.505, 8.404], [-10.326, 8.505, 7.675], [-11.684, 12.048, 7.675], [-5.163, 4.252, 7.675], [-6.522, 7.796, 7.675], [-7.88, 11.34, 7.675], [-9.239, 14.883, 7.675], [0.0, 0.0, 7.675], [-1.359, 3.544, 7.675], [-2.717, 7.087, 7.675], [-4.076, 10.631, 7.675], [-5.435, 14.174, 7.675], [1.087, 6.378, 7.675], [-0.272, 9.922, 7.675], [-8.876, 17.009, 7.04], [0.362, 2.126, 7.04], [-3.714, 12.757, 7.04], [-8.605, 7.087, 7.04], [-9.963, 10.631, 7.04], [-11.322, 14.174, 7.04], [1.449, 8.505, 7.04], [-3.442, 2.835, 7.04], [-4.801, 6.378, 7.04], [-6.159, 9.922, 7.04], [-7.518, 13.466, 7.04], [-0.996, 5.67, 7.04], [-2.355, 9.213, 7.04]]}}, {"contact_thickness": "12 planes", "contact_strains": [0.0328, -0.0061], "area_A2": 162.73, "weight": 0.5, "values": {"electron_barrier_eV": 1.101, "hole_barrier_eV": 1.299, "work_function_of_slab_underside_eV": 5.237, "vacuum_level_change_on_adding_sheet_eV": -0.796, "rigid_work_of_separation_J_per_m2": 1.104, "spacing_between_outer_planes_A": 2.229}, "largest_force_eV_per_A": 0.034, "structure_from_learned_potential": {"cell_A": [[3.532, 9.213, 0.0], [-14.13, 9.213, 0.0], [0.0, 0.0, 29.773]], "symbols": ["Ge", "Ge", "S", "S", "Ge", "Ge", "S", "S", "Ge", "Ge", "S", "S", "Ge", "Ge", "S", "S", "Ge", "Ge", "S", "S", "Ge", "Ge", "S", "S", "Ge", "Ge", "S", "S", "Ge", "Ge", "S", "S", "Ge", "Ge", "S", "S", "Ge", "Ge", "S", "S", "Si", "Si", "Si", "Si", "Si", "Si", "Si", "Si", "Si", "Si", "Si", "Si", "Si", "Co", "Co", "Co", "Co", "Co", "Co", "Co", "Co", "Co", "Co", "Co", "Co", "Co", "Si", "Si", "Si", "Si", "Si", "Si", "Si", "Si", "Si", "Si", "Si", "Si", "Si", "Si", "Si", "Si", "Si", "Si", "Si", "Si", "Si", "Si", "Si", "Si", "Si", "Si", "Co", "Co", "Co", "Co", "Co", "Co", "Co", "Co", "Co", "Co", "Co", "Co", "Co", "Si", "Si", "Si", "Si", "Si", "Si", "Si", "Si", "Si", "Si", "Si", "Si", "Si", "Si", "Si", "Si", "Si", "Si", "Si", "Si", "Si", "Si", "Si", "Si", "Si", "Si", "Co", "Co", "Co", "Co", "Co", "Co", "Co", "Co", "Co", "Co", "Co", "Co", "Co", "Si", "Si", "Si", "Si", "Si", "Si", "Si", "Si", "Si", "Si", "Si", "Si", "Si", "Si", "Si", "Si", "Si", "Si", "Si", "Si", "Si", "Si", "Si", "Si", "Si", "Si", "Co", "Co", "Co", "Co", "Co", "Co", "Co", "Co", "Co", "Co", "Co", "Co", "Co", "Si", "Si", "Si", "Si", "Si", "Si", "Si", "Si", "Si", "Si", "Si", "Si", "Si"], "positions_A": [[-15.556, 15.282, 19.198], [-14.096, 18.466, 21.953], [-15.657, 16.948, 21.086], [-13.974, 19.617, 19.774], [-15.669, 21.411, 19.718], [-13.889, 23.095, 22.555], [-15.752, 21.626, 22.192], [-13.869, 23.392, 20.154], [-12.058, 11.634, 19.939], [-10.41, 13.967, 22.654], [-12.062, 12.172, 22.371], [-10.349, 14.498, 20.239], [-12.251, 15.659, 19.779], [-10.472, 18.574, 22.456], [-12.251, 17.018, 21.767], [-10.367, 19.355, 20.119], [-12.043, 21.046, 19.846], [-10.378, 22.861, 22.774], [-12.225, 21.373, 22.317], [-10.31, 23.292, 20.414], [-8.719, 11.703, 19.889], [-6.939, 14.222, 22.536], [-8.598, 12.504, 22.353], [-7.014, 14.733, 20.104], [-8.751, 16.381, 19.646], [-6.765, 18.505, 22.502], [-8.661, 17.101, 22.308], [-6.87, 19.188, 20.214], [-5.048, 6.472, 19.235], [-3.244, 9.21, 21.712], [-4.988, 7.728, 21.317], [-3.476, 10.602, 19.702], [-5.329, 12.167, 19.906], [-3.316, 14.132, 22.492], [-5.14, 12.593, 22.292], [-3.384, 14.458, 20.076], [-5.144, 15.998, 19.405], [-3.207, 18.368, 22.22], [-5.018, 16.958, 21.681], [-3.334, 19.479, 20.167], [-10.362, 8.548, 17.387], [-11.7, 12.034, 17.357], [-5.176, 4.139, 17.332], [-6.526, 7.864, 17.377], [-7.913, 11.364, 17.316], [-9.25, 14.812, 17.282], [-0.02, 0.004, 17.334], [-1.354, 3.466, 17.387], [-2.733, 7.171, 17.329], [-4.035, 10.6, 17.341], [-5.447, 14.074, 17.287], [1.184, 6.41, 17.38], [-0.233, 9.902, 17.323], [-6.149, 9.931, 16.707], [-7.519, 13.488, 16.666], [-0.978, 5.676, 16.955], [-2.317, 9.215, 16.668], [-3.729, 12.765, 16.68], [-8.632, 7.094, 17.08], [-9.978, 10.62, 16.701], [-11.326, 14.162, 16.685], [1.469, 8.521, 16.675], [-3.44, 2.856, 16.678], [-4.827, 6.37, 16.944], [-8.881, 16.993, 16.918], [0.356, 2.124, 16.687], [-8.26, 9.212, 16.029], [-9.621, 12.754, 15.985], [-3.07, 5.012, 16.033], [-4.452, 8.509, 16.002], [-5.816, 12.047, 15.972], [-7.152, 15.645, 16.021], [-12.071, 9.917, 16.019], [0.696, 4.287, 16.037], [-0.619, 7.776, 16.008], [-1.994, 11.35, 15.985], [-6.905, 5.723, 16.028], [-10.938, 16.317, 16.005], [-1.726, 1.45, 15.994], [-8.876, 17.009, 14.445], [0.362, 2.126, 14.445], [-3.714, 12.757, 14.445], [-8.605, 7.087, 14.445], [-9.963, 10.631, 14.445], [-11.322, 14.174, 14.445], [1.449, 8.505, 14.445], [-3.442, 2.835, 14.445], [-4.801, 6.378, 14.445], [-6.159, 9.922, 14.445], [-7.518, 13.466, 14.445], [-0.996, 5.67, 14.445], [-2.355, 9.213, 14.445], [-8.242, 9.213, 13.727], [-9.601, 12.757, 13.727], [-3.08, 4.961, 13.727], [-4.438, 8.505, 13.727], [-5.797, 12.048, 13.727], [-7.156, 15.592, 13.727], [-12.047, 9.922, 13.727], [0.725, 4.252, 13.727], [-0.634, 7.796, 13.727], [-1.993, 11.34, 13.727], [-6.884, 5.67, 13.727], [-10.96, 16.301, 13.727], [-1.721, 1.417, 13.727], [-10.326, 8.505, 12.961], [-11.684, 12.048, 12.961], [-5.163, 4.252, 12.961], [-6.522, 7.796, 12.961], [-7.88, 11.34, 12.961], [-9.239, 14.883, 12.961], [0.0, 0.0, 12.961], [-1.359, 3.544, 12.961], [-2.717, 7.087, 12.961], [-4.076, 10.631, 12.961], [-5.435, 14.174, 12.961], [1.087, 6.378, 12.961], [-0.272, 9.922, 12.961], [-10.96, 16.301, 11.416], [-1.721, 1.417, 11.416], [-5.797, 12.048, 11.416], [-7.156, 15.592, 11.416], [-12.047, 9.922, 11.416], [0.725, 4.252, 11.416], [-0.634, 7.796, 11.416], [-1.993, 11.34, 11.416], [-6.884, 5.67, 11.416], [-8.242, 9.213, 11.416], [-9.601, 12.757, 11.416], [-3.08, 4.961, 11.416], [-4.438, 8.505, 11.416], [-10.326, 8.505, 10.668], [-11.684, 12.048, 10.668], [-5.163, 4.252, 10.668], [-6.522, 7.796, 10.668], [-7.88, 11.34, 10.668], [-9.239, 14.883, 10.668], [0.0, 0.0, 10.668], [-1.359, 3.544, 10.668], [-2.717, 7.087, 10.668], [-4.076, 10.631, 10.668], [-5.435, 14.174, 10.668], [1.087, 6.378, 10.668], [-0.272, 9.922, 10.668], [-8.876, 17.009, 9.903], [0.362, 2.126, 9.903], [-3.714, 12.757, 9.903], [-8.605, 7.087, 9.903], [-9.963, 10.631, 9.903], [-11.322, 14.174, 9.903], [1.449, 8.505, 9.903], [-3.442, 2.835, 9.903], [-4.801, 6.378, 9.903], [-6.159, 9.922, 9.903], [-7.518, 13.466, 9.903], [-0.996, 5.67, 9.903], [-2.355, 9.213, 9.903], [1.087, 6.378, 8.358], [-0.272, 9.922, 8.358], [-7.88, 11.34, 8.358], [-9.239, 14.883, 8.358], [3.532, 9.213, 8.358], [-1.359, 3.544, 8.358], [-2.717, 7.087, 8.358], [-4.076, 10.631, 8.358], [-5.435, 14.174, 8.358], [-10.326, 8.505, 8.358], [-11.684, 12.048, 8.358], [-5.163, 4.252, 8.358], [-6.522, 7.796, 8.358], [-8.876, 17.009, 7.606], [0.362, 2.126, 7.606], [-3.714, 12.757, 7.606], [-8.605, 7.087, 7.606], [-9.963, 10.631, 7.606], [-11.322, 14.174, 7.606], [1.449, 8.505, 7.606], [-3.442, 2.835, 7.606], [-4.801, 6.378, 7.606], [-6.159, 9.922, 7.606], [-7.518, 13.466, 7.606], [-0.996, 5.67, 7.606], [-2.355, 9.213, 7.606], [-10.96, 16.301, 7.0], [-1.721, 1.417, 7.0], [-5.797, 12.048, 7.0], [-7.156, 15.592, 7.0], [-12.047, 9.922, 7.0], [0.725, 4.252, 7.0], [-0.634, 7.796, 7.0], [-1.993, 11.34, 7.0], [-6.884, 5.67, 7.0], [-8.242, 9.213, 7.0], [-9.601, 12.757, 7.0], [-3.08, 4.961, 7.0], [-4.438, 8.505, 7.0]]}, "structure_after_dft": {"cell_A": [[3.532, 9.213, 0.0], [-14.13, 9.213, 0.0], [0.0, 0.0, 29.773]], "symbols": ["Ge", "Ge", "S", "S", "Ge", "Ge", "S", "S", "Ge", "Ge", "S", "S", "Ge", "Ge", "S", "S", "Ge", "Ge", "S", "S", "Ge", "Ge", "S", "S", "Ge", "Ge", "S", "S", "Ge", "Ge", "S", "S", "Ge", "Ge", "S", "S", "Ge", "Ge", "S", "S", "Si", "Si", "Si", "Si", "Si", "Si", "Si", "Si", "Si", "Si", "Si", "Si", "Si", "Co", "Co", "Co", "Co", "Co", "Co", "Co", "Co", "Co", "Co", "Co", "Co", "Co", "Si", "Si", "Si", "Si", "Si", "Si", "Si", "Si", "Si", "Si", "Si", "Si", "Si", "Si", "Si", "Si", "Si", "Si", "Si", "Si", "Si", "Si", "Si", "Si", "Si", "Si", "Co", "Co", "Co", "Co", "Co", "Co", "Co", "Co", "Co", "Co", "Co", "Co", "Co", "Si", "Si", "Si", "Si", "Si", "Si", "Si", "Si", "Si", "Si", "Si", "Si", "Si", "Si", "Si", "Si", "Si", "Si", "Si", "Si", "Si", "Si", "Si", "Si", "Si", "Si", "Co", "Co", "Co", "Co", "Co", "Co", "Co", "Co", "Co", "Co", "Co", "Co", "Co", "Si", "Si", "Si", "Si", "Si", "Si", "Si", "Si", "Si", "Si", "Si", "Si", "Si", "Si", "Si", "Si", "Si", "Si", "Si", "Si", "Si", "Si", "Si", "Si", "Si", "Si", "Co", "Co", "Co", "Co", "Co", "Co", "Co", "Co", "Co", "Co", "Co", "Co", "Co", "Si", "Si", "Si", "Si", "Si", "Si", "Si", "Si", "Si", "Si", "Si", "Si", "Si"], "positions_A": [[-15.6, 15.224, 19.151], [-14.112, 18.283, 21.924], [-15.709, 16.74, 21.194], [-14.1, 19.44, 19.643], [-15.872, 21.238, 19.687], [-13.934, 22.9, 22.446], [-15.824, 21.446, 22.133], [-13.879, 23.206, 20.034], [-12.153, 11.356, 19.807], [-10.499, 13.79, 22.439], [-12.101, 11.851, 22.221], [-10.389, 14.361, 20.078], [-12.291, 15.515, 19.75], [-10.509, 18.405, 22.39], [-12.303, 16.793, 21.774], [-10.503, 19.067, 19.926], [-12.166, 20.874, 19.738], [-10.391, 22.599, 22.606], [-12.29, 21.14, 22.196], [-10.33, 23.077, 20.263], [-8.953, 11.437, 19.624], [-7.017, 14.154, 22.401], [-8.623, 12.442, 22.225], [-7.097, 14.775, 19.959], [-8.759, 16.601, 19.427], [-6.862, 18.339, 22.359], [-8.733, 16.941, 22.486], [-7.057, 18.72, 19.959], [-5.022, 6.3, 19.239], [-3.314, 9.034, 21.736], [-5.048, 7.542, 21.29], [-3.595, 10.42, 19.664], [-5.536, 11.963, 19.769], [-3.416, 13.972, 22.407], [-5.262, 12.473, 22.152], [-3.418, 14.305, 20.001], [-5.174, 15.906, 19.354], [-3.311, 18.234, 22.121], [-5.063, 16.735, 21.641], [-3.502, 19.251, 20.024], [-10.355, 8.528, 17.416], [-11.681, 12.011, 17.329], [-5.172, 4.121, 17.292], [-6.52, 7.843, 17.311], [-7.862, 11.338, 17.278], [-9.235, 14.796, 17.264], [-0.014, -0.009, 17.385], [-1.356, 3.459, 17.338], [-2.736, 7.165, 17.36], [-4.038, 10.581, 17.322], [-5.439, 14.07, 17.266], [1.173, 6.397, 17.35], [-0.222, 9.886, 17.318], [-6.138, 9.9, 16.693], [-7.516, 13.46, 16.678], [-0.962, 5.644, 16.888], [-2.32, 9.186, 16.662], [-3.727, 12.745, 16.689], [-8.616, 7.094, 17.023], [-9.956, 10.595, 16.713], [-11.308, 14.143, 16.7], [1.478, 8.5, 16.664], [-3.437, 2.846, 16.669], [-4.839, 6.363, 16.942], [-8.866, 16.971, 16.917], [0.365, 2.109, 16.685], [-8.258, 9.204, 16.013], [-9.609, 12.731, 15.982], [-3.068, 5.008, 16.03], [-4.436, 8.499, 15.988], [-5.802, 12.029, 15.97], [-7.142, 15.614, 16.011], [-12.059, 9.902, 16.029], [0.72, 4.264, 16.035], [-0.61, 7.768, 16.013], [-1.995, 11.321, 15.983], [-6.904, 5.693, 16.014], [-10.933, 16.302, 16.007], [-1.723, 1.425, 15.996], [-8.876, 17.009, 14.441], [0.362, 2.126, 14.441], [-3.714, 12.757, 14.441], [-8.605, 7.087, 14.441], [-9.963, 10.631, 14.441], [-11.322, 14.174, 14.441], [1.449, 8.505, 14.441], [-3.442, 2.835, 14.441], [-4.801, 6.378, 14.441], [-6.159, 9.922, 14.441], [-7.518, 13.466, 14.441], [-0.996, 5.67, 14.441], [-2.355, 9.213, 14.441], [-8.242, 9.213, 13.724], [-9.601, 12.757, 13.724], [-3.08, 4.961, 13.724], [-4.438, 8.505, 13.724], [-5.797, 12.048, 13.724], [-7.156, 15.592, 13.724], [-12.047, 9.922, 13.724], [0.725, 4.252, 13.724], [-0.634, 7.796, 13.724], [-1.993, 11.34, 13.724], [-6.884, 5.67, 13.724], [-10.96, 16.301, 13.724], [-1.721, 1.417, 13.724], [-10.326, 8.505, 12.992], [-11.684, 12.048, 12.992], [-5.163, 4.252, 12.992], [-6.522, 7.796, 12.992], [-7.88, 11.34, 12.992], [-9.239, 14.883, 12.992], [0.0, 0.0, 12.992], [-1.359, 3.544, 12.992], [-2.717, 7.087, 12.992], [-4.076, 10.631, 12.992], [-5.435, 14.174, 12.992], [1.087, 6.378, 12.992], [-0.272, 9.922, 12.992], [-10.96, 16.301, 11.415], [-1.721, 1.417, 11.415], [-5.797, 12.048, 11.415], [-7.156, 15.592, 11.415], [-12.047, 9.922, 11.415], [0.725, 4.252, 11.415], [-0.634, 7.796, 11.415], [-1.993, 11.34, 11.415], [-6.884, 5.67, 11.415], [-8.242, 9.213, 11.415], [-9.601, 12.757, 11.415], [-3.08, 4.961, 11.415], [-4.438, 8.505, 11.415], [-10.326, 8.505, 10.7], [-11.684, 12.048, 10.7], [-5.163, 4.252, 10.7], [-6.522, 7.796, 10.7], [-7.88, 11.34, 10.7], [-9.239, 14.883, 10.7], [0.0, 0.0, 10.7], [-1.359, 3.544, 10.7], [-2.717, 7.087, 10.7], [-4.076, 10.631, 10.7], [-5.435, 14.174, 10.7], [1.087, 6.378, 10.7], [-0.272, 9.922, 10.7], [-8.876, 17.009, 9.945], [0.362, 2.126, 9.945], [-3.714, 12.757, 9.945], [-8.605, 7.087, 9.945], [-9.963, 10.631, 9.945], [-11.322, 14.174, 9.945], [1.449, 8.505, 9.945], [-3.442, 2.835, 9.945], [-4.801, 6.378, 9.945], [-6.159, 9.922, 9.945], [-7.518, 13.466, 9.945], [-0.996, 5.67, 9.945], [-2.355, 9.213, 9.945], [1.087, 6.378, 8.402], [-0.272, 9.922, 8.402], [-7.88, 11.34, 8.402], [-9.239, 14.883, 8.402], [3.532, 9.213, 8.402], [-1.359, 3.544, 8.402], [-2.717, 7.087, 8.402], [-4.076, 10.631, 8.402], [-5.435, 14.174, 8.402], [-10.326, 8.505, 8.402], [-11.684, 12.048, 8.402], [-5.163, 4.252, 8.402], [-6.522, 7.796, 8.402], [-8.876, 17.009, 7.669], [0.362, 2.126, 7.669], [-3.714, 12.757, 7.669], [-8.605, 7.087, 7.669], [-9.963, 10.631, 7.669], [-11.322, 14.174, 7.669], [1.449, 8.505, 7.669], [-3.442, 2.835, 7.669], [-4.801, 6.378, 7.669], [-6.159, 9.922, 7.669], [-7.518, 13.466, 7.669], [-0.996, 5.67, 7.669], [-2.355, 9.213, 7.669], [-10.96, 16.301, 7.044], [-1.721, 1.417, 7.044], [-5.797, 12.048, 7.044], [-7.156, 15.592, 7.044], [-12.047, 9.922, 7.044], [0.725, 4.252, 7.044], [-0.634, 7.796, 7.044], [-1.993, 11.34, 7.044], [-6.884, 5.67, 7.044], [-8.242, 9.213, 7.044], [-9.601, 12.757, 7.044], [-3.08, 4.961, 7.044], [-4.438, 8.505, 7.044]]}}], "notes_on_the_results": {"notes": ["in the first cell, the contact's top atoms have rearranged, by up to 0.41 Å over the learned potential's relaxation and DFT's, while the slab's underside was held flat, so the barriers and the step in the vacuum level include any change that this makes in the contact", "in the first cell, the atoms of the sheet's lowest plane lie from 1.80 to 2.53 Å over the contact's top plane, and the barriers are means over places that differ by up to 0.54 eV", "in the second cell, the atoms of the sheet's lowest plane lie from 1.83 to 2.48 Å over the contact's top plane, and the barriers are means over places that differ by up to 0.67 eV", "a bond in the sheet has changed by over 10%, so the barriers only say where the free sheet's edges would lie"]}, "run_times": ["starting structure from the learned potential PET-MAD, 2 runs (157 to 196 atoms): 230 to 317 s each on 16 vCPUs (AMD EPYC).", "r²SCAN+rVV10 relaxation in our DFT code, 2 runs (157 to 196 atoms): 1,070 to 3,086 s each on 60 vCPUs (AMD EPYC, Intel Xeon).", "r²SCAN+rVV10 single point in our DFT code, 2 runs (157 to 196 atoms): 172 to 290 s each on 60 vCPUs (Intel Xeon).", "r²SCAN+rVV10 single points on the whole and its two parts in our DFT code, 2 runs (157 to 196 atoms): 426 to 462 s each on 60 vCPUs (AMD EPYC, Intel Xeon)."]}